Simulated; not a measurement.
{"formula": "Rb2In2As3", "space_group": "C2/m", "property": "electric field gradients and quadrupole couplings", "method": {"name": "r²SCAN+rVV10", "program": "dft", "known_error": "In our tests on 74 crystals, 83 quadrupole couplings of various elements lay typically 10% from the measured ones, and within 25% four times in five, though small ones can be far off."}, "notes": ["The gradients are for atoms at rest. Vzz is the tensor's principal value of largest size. A coupling is the size of eQVzz/h, for the isotope's tabulated quadrupole moment Q (Stone, IAEA, INDC(NDS)-0833, 2021). A site's number counts its element's sites in the structure's order.", "Spin–orbit coupling is left out, which can move the gradients at and beside In. In our tests it moved some heavy elements' by next to nothing, and Bi's in Bi₂Se₃ by over half."], "caution": "Some of these results are doubtful; see the notes after them.", "values": {"sites": {"Rb1": {"Vzz_1e21_V_per_m2": -3.0, "asymmetry": 0.68, "isotope": "87Rb", "quadrupole_coupling_size_MHz": 9.68, "highest_NQR_line_MHz": 5.2}, "Rb2": {"Vzz_1e21_V_per_m2": -4.19, "asymmetry": 0.32, "isotope": "87Rb", "quadrupole_coupling_size_MHz": 13.5, "highest_NQR_line_MHz": 6.88}, "In1": {"Vzz_1e21_V_per_m2": 8.56, "asymmetry": 0.56, "isotope": "115In", "quadrupole_coupling_size_MHz": 160, "highest_NQR_line_MHz": 25.9}, "In2": {"Vzz_1e21_V_per_m2": -4.73, "asymmetry": 0.89, "isotope": "115In", "quadrupole_coupling_size_MHz": 88.3, "highest_NQR_line_MHz": 13.7}, "As1": {"Vzz_1e21_V_per_m2": -8.6, "asymmetry": 0.36, "Vzz_axis": "at 88° to its shortest bond (to In)", "isotope": "75As", "quadrupole_coupling_size_MHz": 64.7, "highest_NQR_line_MHz": 33.0}, "As2": {"Vzz_1e21_V_per_m2": 10.5, "asymmetry": 0.43, "Vzz_axis": "along b", "isotope": "75As", "quadrupole_coupling_size_MHz": 78.9, "highest_NQR_line_MHz": 40.7}, "As3": {"Vzz_1e21_V_per_m2": 21.1, "asymmetry": 0.78, "Vzz_axis": "at 20° to its shortest bond (to As)", "isotope": "75As", "quadrupole_coupling_size_MHz": 159, "highest_NQR_line_MHz": 87.0}}}, "structure": {"cell": {"a": 18.432, "b": 4.5, "c": 12.788, "beta": 125.16}, "sites": [["Rb", "4i", 0.1262, 0, 0.4795], ["Rb", "4i", 0.2306, 0, 0.8369], ["In", "4i", 0.0868, 0, 0.1452], ["In", "4i", 0.4724, 0, 0.2134], ["As", "4i", 0.095, 0, 0.9407], ["As", "4i", 0.3567, 0, 0.7138], ["As", "4i", 0.4364, 0, 0.3883]], "relaxed_in": "r²SCAN+rVV10", "starting_structure": "a calculated one from the Alexandria database"}, "ground_state": {"method": "r²SCAN+rVV10", "program": "dft", "energy_above_hull_meV_per_atom": 39, "magnetic_order": "none"}, "notes_on_the_results": {"notes": ["By Löwdin's projections, As1's p orbital along the axis of Vzz holds 1.42 electrons, and the two across it 1.23 each on average; As2's p orbital along the axis of Vzz holds 1.18 electrons, and the two across it 1.39 each on average; As3's p orbital along the axis of Vzz holds 0.99 electrons, and the two across it 1.45 each on average. These counts move charge from anions to cations, so they compare only between sites with like neighbours, and to about 0.03 electron. In our tests such counts followed large changes of a gradient, but not always those of about 10%.", "At Rb1, Rb2, In1 and In2, a coarser mesh of k-points may change the gradient by up to a quarter, or by 0.04 × 10²¹ V/m² where it is small.", "Where the asymmetry is near 1, Vzz's sign and axis say little.", "The remaining notes are on the crystal's structure and ground state.", "The ground state's bands, in r²SCAN+rVV10, touch or overlap only slightly, and that functional can close a real gap."]}, "run_times": {"this_property": ["r²SCAN+rVV10 single point with electric field gradients, 2 runs (14 atoms): 24 s (240 k-points) and 59 s (450 k-points) on 16 vCPUs (Intel Xeon).", "r²SCAN+rVV10 single point (14 atoms, 240 k-points): 43 s on 16 vCPUs (Intel Xeon).", "Together these used 34 vCPU-minutes."]}}